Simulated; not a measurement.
{"what": "Modifying a surface, as before an etch: OH replaced by Cl, on hydroxylated bixbyite Y₂O₃(111), with 3.1 bridging OH per nm²", "coverage": "1 exchange in the cell, which is 0.5 per nm², or 1 for each (1×1) cell of the unreconstructed face", "series": "The coverage changes, through 1, 2, 4 and 6 in the cell.", "method": "Plane-wave PAW DFT in our DFT code, with a smooth cutoff centred on 570 eV, a Γ-centred 2×2 mesh, a dipole correction, and Gaussian smearing of 0.02 eV, extrapolated to zero. Slabs and gases were relaxed in r²SCAN+rVV10. RPBE, rev-vdW-DF2 and HSE06 are single points on the r²SCAN+rVV10 structures and lattice, and of those only rev-vdW-DF2 has dispersion. The cell keeps the untreated lattice, so a modified layer can be strained. Energies have no zero-point, thermal or spin–orbit terms, and none is a barrier. Each slab's energy had a search for lower electronic states, spin-polarised ones included (a lighter one in HSE06). Each gas is the lowest of a few shapes, in each functional's own lowest spin, which needn't be the measured ground state.", "starting_surface": "Y₄₈H₁₂O₇₈, over 194.0 Å². The slab was cut from the bulk crystal, with 3 trilayers, of which the lowest is held. Water was split on it, at places that were sought with the learned potential PET-MAD and ranked in r²SCAN+rVV10. Its back has the same ending, which is held too.", "search": "Basin hopping with short anneals, on the learned potentials PET-MAD-XS and PET-MAD-S (1.6), which have no spin, tried 6,546 structures, with the added atoms on the surface, in its bonds and beneath it. The lowest structures with other added elements were also tried here, first on a learned potential. The surface's own atoms could move, but none was added or lost beyond the exchange, which fixes only the net composition. A structure didn't count if a molecule had come off (but for a hydride that hydrogen bonds hold), if two like added atoms had bonded, if one lay among the held atoms, or if it stood over 6 Å above the starting top. DFT calculated 16 of them and relaxed 12, with PET-MAD-S choosing the optimiser's steps. The lowest in this cell needn't be the real surface's form, nor one that it can reach.", "known_errors": "This surface's values haven't been checked against measurements. On elemental metals, r²SCAN+rVV10 overbound 14 measured adatoms by a mean 12% of their bonds (0.41 eV), and RPBE erred by 5%. Against nine measured enthalpies of reactions among main-group gases, the bare electronic energies were off by a mean 2% (0.16 eV) in r²SCAN+rVV10, 8% in RPBE, 5% in rev-vdW-DF2 and 2% in HSE06. Against four of tungsten's fluorides, which also lack spin–orbit coupling, r²SCAN+rVV10 overbound by a mean 7% (0.9 eV). Removal energies haven't been checked against measurements, and aren't etch rates. They can jump by several eV between coverages, with how well the hole heals. Of about 1,600 whose remaining atoms another calculation also reached, a fifth were over 10% lower with the rest in its lowest known form. RPBE's removal energies can be far below the others'. In one test each on Si, TiN and HfO₂, relaxing the slabs in RPBE at its own volume raised them by 1, 5 and 19% (up to 0.65 eV), which closed under a fifth of that difference. A second search, twice as hard and from another seed, ended over 0.05 eV a cell above or below the first in 3 of 78 plain overlayers, and in 33 of 76 rebuilt layers. Those 33 differed by a median 3% of the mean reaction energy (0.04 eV), and four by over 10%. On the same structures and one k-point, VASP differed from our DFT code by a mean 0.7% in both 173 reaction energies (0.01 eV) and 100 removal energies (0.03 eV).", "lowest_structure_in_r²SCAN+rVV10": "The added atoms lie on the surface, and break none of its back bonds.", "reaction_energies_eV (negative is downhill)": [{"reaction": "OH(surface) + HCl(g) → Cl(surface) + H₂O(g)", "mean_from_the_starting_surface": {"r²SCAN+rVV10": -1.1, "RPBE": -0.92, "rev-vdW-DF2": -0.99, "HSE06": -1.1}, "methods_on_its_sign": "they agree"}, {"reaction": "OH(surface) + 1/2 Cl₂(g) → Cl(surface) + 1/2 O₂(g) + 1/2 H₂(g)", "mean_from_the_starting_surface": {"r²SCAN+rVV10": 0.42, "RPBE": 0.53, "rev-vdW-DF2": 0.57, "HSE06": 0.53}, "methods_on_its_sign": "they agree"}], "the_modified_layer": {"about": "All in r²SCAN+rVV10, as means over each group. For the surface's own atoms, two numbers are the values before and after the modification. Bonds are judged by distance. A back bond joins two of the starting surface's atoms, other than H and terminal groups, and counts as broken once it's 25% longer or another atom has gone into it. ICOHP (more negative for a stronger covalent bond, and not a bond energy) and the bond order ICOBI come from our DFT code's own, still provisional projection, and compare only between bonds of the same elements. Bader's charges are left out where their basins are in doubt. Löwdin's depend on the projection, and show only trends. An H on an anion can lie near enough to Y to count as bonded to it, here and in the removals, which is only a contact.", "added_atoms": [{"atoms": "1 Cl, bonded to 3 Y", "height_over_those_Å": 1.88, "Bader_charge_e": -0.83, "Löwdin_charge_e": -0.45, "Cl–Y": {"length_Å": 2.946, "range_Å": [2.83, 3.06], "ICOHP_eV": -1.95, "ICOBI": 0.29}}], "lowest_and_highest_added_atom_over_the_starting_top_Å": [-0.41, -0.41], "mean_distance_to_the_nearest_like_added_atom_Å": {"Cl": 14.97}, "the_surface's_atoms": [{"atoms": "3 Y, bonded to 1 Cl of the added atoms", "rise_Å": -0.02, "Bader_charge_e": [2.23, 2.21], "change_of_Löwdin_charge_e": -0.05, "back_bonds_an_atom": {"before": 6.0, "kept": 5.0, "lost_in_the_exchange": 1.0}, "kept_back_bonds": {"to": "O", "length_Å": [2.276, 2.266], "ICOHP_eV": [-3.66, -3.73], "ICOBI": [0.492, 0.503]}}], "broken_back_bonds_in_the_cell": 0}, "levels_eV": {"about": "The edges are the highest filled and lowest empty levels on the mesh, from the vacuum over the top face. The whole slab's are often states of its untreated back, so the upper half's take only levels with a third or more of their weight above about the starting slab's middle, and can jump by 1 eV or more as a level crosses that share. They are a thin slab's, which may be surface states, and aren't the bulk's ionisation energy or electron affinity.", "edges": {"r²SCAN+rVV10": {"before": {"whole_slab": [-5.11, -1.26], "upper_half": [-5.11, -1.26]}, "after": {"whole_slab": [-5.45, -1.55], "upper_half": [-5.45, -1.31]}}, "HSE06": {"before": {"whole_slab": [-5.78, -1.14], "upper_half": [-5.78, -1.14]}, "after": {"whole_slab": [-6.13, -1.43], "upper_half": [-6.13, -1.22]}}}, "rise_of_the_vacuum_level_over_the_held_atoms'_potential": {"r²SCAN+rVV10": 0.34, "RPBE": 0.33, "rev-vdW-DF2": 0.33, "HSE06": 0.35}}, "other_structures": {"others_that_r²SCAN+rVV10_relaxed_to_within_0.01_to_0.2_eV_a_cell": 5, "some_with_other_sites_or_bonds (which needn't be the next lowest)": [{"r²SCAN+rVV10_energy_above_this_one_eV_a_cell": 0.41, "added_atoms": "1 Cl bonded to 3 Y. Broken bonds of the surface's own: 2. New ones: 2."}]}, "structure": {"about": "Relaxed in r²SCAN+rVV10, in Cartesian Å, and without its 89 deepest atoms.", "cell": [[14.966, 0.0, 0.0], [-7.483, 12.961, 0.0], [0.0, 0.0, 30.0]], "added": ["Cl -3.80 8.81 12.24"], "others": ["H 1.95 11.83 12.64", "H 1.77 5.35 12.64", "H -0.28 2.04 12.49", "H 5.85 11.69 12.49", "H -5.56 12.09 12.49", "O 2.03 11.97 11.69", "O 1.86 5.22 11.69", "O -0.05 2.03 11.56", "O 5.74 11.90 11.55", "O -5.72 11.99 11.55", "O 3.81 1.97 11.09", "O 11.36 2.31 11.09", "O 7.26 8.67 11.06", "O 5.71 5.50 10.92", "O 7.35 2.19 10.92", "O 9.39 5.24 10.90", "O 4.00 8.57 10.87", "O -2.05 5.17 10.86", "O -1.94 12.17 10.84", "Y 11.32 0.14 10.57", "Y 1.95 3.08 10.57", "Y 7.64 6.57 10.56", "Y 5.45 3.33 10.54", "Y 9.12 9.77 10.54", "Y 9.35 3.04 10.54", "Y 3.65 6.43 10.42", "Y 0.09 12.91 10.42", "Y -3.73 6.50 10.41", "Y 0.00 0.01 10.29", "Y -3.87 12.90 10.22", "Y -1.75 3.14 10.21", "Y 5.61 9.86 10.20", "Y -0.20 6.24 10.15", "Y 2.18 9.66 10.15", "Y -1.94 10.03 10.14", "O -1.86 7.80 9.86", "O 1.64 7.47 9.85", "O 0.20 10.65 9.84", "O 9.51 7.85 9.63", "O 3.44 4.29 9.59", "O 9.54 0.83 9.58", "O -4.04 10.64 9.54", "O 0.28 4.12 9.52", "O 3.77 11.14 9.52", "O 1.64 1.11 9.35", "O 13.18 0.86 9.34", "O 7.61 10.99 9.34"]}, "beyond_DFT": {"method": "The RPA is exact exchange and the random-phase approximation's correlation on PBEsol's orbitals, in our DFT code, as single points without spin on the r²SCAN+rVV10 structures, and rSE adds renormalised single excitations. The slabs have one shifted k-point, or 2×2 where that needed a large correction, and 10 Å or more of vacuum, and the response a cutoff of 200 eV, with our DFT code's own corrections for the mesh and that cutoff. A 2×2 mesh moved three such energies by at most 2%, and six with large corrections by 1 to 22% (about 0.02 eV at most). 400 eV moved three on Si(100) by about 1%. These values haven't been checked against measurements.", "k_mesh": "1×1", "reaction": "OH(surface) + HCl(g) → Cl(surface) + H₂O(g)", "mean_from_the_starting_surface_eV": {"RPA": -1.06, "RPA+rSE": -0.97}, "doubts": ["rSE may overbind on a metal with an empty d shell: against 13 measured adsorptions on TiO₂ it did so by a mean 29% (0.23 eV), where the plain RPA erred by 8%."]}, "run_times": ["r²SCAN+rVV10 relaxation of the starting surface in our DFT code, with other functionals' single points (138 atoms): 993 s on 16 vCPUs (AMD EPYC).", "r²SCAN+rVV10 relaxations of a gas in our DFT code, with other functionals' single points, 5 runs (2 to 3 atoms): 29 to 800 s each on 8 vCPUs (AMD EPYC).", "relaxations with the treatment undone, on the learned potential PET-MAD-S (1.6): 118 s on 16 vCPUs (Intel Xeon).", "HSE06 single points in our DFT code, from r²SCAN+rVV10's states, 2 runs (137 to 138 atoms): 4,689 to 5,564 s each on 32 vCPUs (AMD EPYC 9755, Intel Xeon).", "basin hopping on the learned potentials PET-MAD-XS and PET-MAD-S (1.6), 2 runs (137 atoms): 1,362 to 1,823 s each on 16 vCPUs (AMD EPYC, Intel Xeon).", "r²SCAN+rVV10 relaxations of a coverage's candidates in our DFT code, with other functionals' single points (137 atoms): 5,666 s on 16 vCPUs (Intel Xeon).", "relaxations with a learned potential, and not DFT (137 atoms): 2 s on one shared H100.", "a look for atoms to remove, on the learned potential PET-MAD-S (1.6): 2 s on 16 vCPUs (AMD EPYC).", "the RPA on PBEsol's orbitals, in our DFT code, 4 runs (2 to 138 atoms): 12 to 130 s each on one H100."]}